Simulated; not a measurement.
{"material": "amorphous SiO₂/largely crystalline HfO₂ with an oxide layer of 75% Ca and 25% P", "family": "dipole layers between amorphous silica and largely crystalline hafnia", "design": {"dopant": "P", "codopant": "Ca", "share": 75}, "added_cations_1e14_per_cm2": {"Ca": 5.44, "P": 1.81}, "method": "Learned potentials made this structure. NEP89 quenched the two films, and PET-MAD relaxed them, and then, with every mass set to 25 u, melted the middle of the stack at 5000 K, held it at 3200 K for 4.5 ps, cooled it to 1400 K in 9 ps and then to 100 K, and relaxed it. r²SCAN at 500 eV (PAW, Γ point, dipole correction) then relaxed it for up to 12 steps, towards 0.12 eV/Å. Atoms tagged 0 stayed where the potentials put them, and those tagged 2 moved as one body. The undoped stacks' and crystalline oxides' values were calculated beforehand in the DFT code, with the same PAW files. A threshold shift is the vacuum step of a blank, which is the same stack with a layer of HfO₂, less this stack's. In trials with P alone, no chain of bonds joined the silica to the hafnia in 3 of 16 cells. The shift of such a cell is that of two separate faces with the oxide between them, and not of a bonded gate stack.", "check_against_measurements": "This method missed its check: for six elements, differences between mean shifts were 0.32 V off, where 0.25 was allowed and predicting no change gives 0.44. That supports a large change's direction, and not its size. The other quantities are unchecked. No measured shift was compared for Ca. No measured shift was compared for P.", "limits": "There is no silicon channel, gate metal or fixed charge, and the layer was put at the interface by hand. The potentials have no explicit long-range electrostatics. PET-MAD's energies favour large dipoles more than r²SCAN's do, so it probably exaggerates differences between layers. The slab's free faces can set its gap. The melt's height is fixed by an assumed volume for each oxide, which the added thickness mostly repeats.", "note": "This is one small glass. Its step scatters from glass to glass by 0.6 to 1.2 V, depending on the layer, so only the mean of many is a prediction. A state's shares are as the DFT code divides it among the atoms, and another division would give other shares.", "zero_of_the_shifts": "The blank only adds HfO₂ to HfO₂, which should shift nothing, yet its vacuum step lies 0.26 ± 0.05 V from that of the stack with no layer, for an unknown cause. So the zero of these shifts is unsure by about that much, and those from the blank were mostly more negative than the measured ones.", "threshold_shift_of_all_cells_V": {"mean": -0.69, "standard_error": 0.088, "cells": 128, "mean_from_the_stack_with_no_layer": -0.425}, "r2SCAN": {"vacuum_step_hafnia_less_silica_eV": 0.036, "slab_gap_eV": 3.92, "highest_filled_state_shares": {"O": 0.94, "Si": 0.0, "Hf": 0.03, "Ca": 0.03, "P": 0.0}, "lowest_empty_state_shares": {"O": 0.69, "Si": 0.27, "Hf": 0.0, "Ca": 0.04, "P": 0.0}, "threshold_shift_V": -0.833, "largest_force_left_eV_per_angstrom": 0.38, "dopants": {"Ca": {"effective_coordination_number": 4.54, "oxygen_bond_angstrom": 2.305, "share_of_its_oxygens_on_Si": 0.45, "share_of_its_oxygens_on_Hf": 0.45}, "P": {"effective_coordination_number": 3.93, "oxygen_bond_angstrom": 1.544, "share_of_its_oxygens_on_Si": 0.0, "share_of_its_oxygens_on_Hf": 0.62}}, "Si_O_Si_bridges": 45, "oxygens_on_one_Si": 6, "O_O_bonds": 0}, "structure_from_the_learned_potentials": {"cell_angstrom": [10.5, 10.5, 29.0], "elements": "O Si O O Si O O O Si O O O Si Si O O Si O O Si Si Si O O O O O O O Si Si O O Si O Si Si O Si O O O O O O O Si O O Si O Si O Si O Si O O O Si O O O Si O O Si Si O O O O O O Hf O O Hf O Hf O Hf O O Hf O O O O O O Hf O O Hf Hf O O Hf O Hf O O O O O O Hf Hf Hf O Hf O Hf Hf O Hf O O O O Hf O O O Hf Hf O O Hf O O O Hf O O Hf O O O Hf O O O O Ca P O Ca Ca O O Ca O Ca P O O O O Ca O O", "tags": "1110100111100111100000000110110111001101000010001111101001101001000010112221222212112121221121211111221121111122211211221122122112221211122212211111111111111111111", "positions_angstrom": [[0.821, 9.443, 11.951], [10.367, 0.069, 11.334], [5.988, 6.204, 9.188], [5.727, 4.44, 7.412], [1.416, 7.854, 12.206], [9.86, 3.636, 6.013], [4.069, 10.345, 7.751], [5.688, 7.637, 12.331], [9.261, 2.686, 12.763], [6.81, 3.962, 9.896], [8.135, 7.831, 13.335], [3.89, 1.062, 5.409], [5.192, 7.603, 6.197], [3.923, 3.523, 12.655], [0.904, 4.943, 10.09], [3.187, 5.857, 9.299], [1.593, 6.254, 9.425], [2.062, 2.992, 5.762], [9.553, 6.292, 6.171], [6.739, 4.906, 8.57], [4.602, 10.347, 6.206], [10.162, 10.208, 6.639], [0.714, 2.523, 7.949], [4.682, 3.587, 5.325], [3.867, 2.398, 7.667], [7.752, 2.989, 12.034], [3.188, 9.136, 15.331], [0.279, 1.008, 5.841], [8.943, 2.253, 9.252], [8.515, 8.652, 9.502], [3.622, 2.554, 6.048], [1.346, 7.489, 10.47], [2.568, 4.152, 11.998], [4.404, 8.33, 11.653], [6.201, 0.14, 6.374], [4.479, 6.776, 9.04], [7.27, 7.295, 12.11], [10.421, 3.606, 12.068], [4.22, 1.172, 8.693], [3.095, 0.978, 9.884], [7.399, 4.626, 5.437], [4.439, 8.884, 5.499], [8.222, 4.952, 7.884], [5.248, 6.187, 5.402], [5.401, 1.227, 9.872], [1.017, 6.368, 7.878], [5.783, 4.693, 5.82], [9.318, 7.638, 8.506], [9.167, 9.806, 10.483], [1.057, 4.662, 11.665], [4.525, 9.961, 11.757], [4.183, 0.866, 11.079], [9.478, 1.076, 12.334], [8.778, 4.847, 6.337], [4.054, 1.935, 12.249], [7.301, 9.563, 6.876], [8.658, 9.953, 6.098], [9.163, 3.068, 14.267], [0.908, 6.086, 12.515], [10.303, 7.266, 7.262], [5.284, 4.172, 12.015], [10.142, 0.188, 8.193], [4.367, 7.405, 7.567], [6.819, 4.247, 11.508], [7.586, 9.566, 8.479], [0.325, 8.695, 6.608], [10.347, 1.604, 8.96], [0.586, 2.57, 6.333], [7.464, 5.647, 11.992], [6.732, 8.081, 6.474], [0.588, 1.124, 10.348], [4.397, 8.017, 10.076], [8.837, 9.346, 21.661], [5.338, 6.624, 21.86], [1.838, 8.098, 23.246], [7.682, 7.827, 10.605], [3.58, 1.702, 23.67], [0.084, 0.261, 22.14], [5.331, 4.094, 21.663], [0.084, 5.51, 22.147], [9.919, 7.884, 16.166], [5.34, 8.097, 23.25], [3.613, 2.787, 20.036], [9.252, 2.438, 18.332], [7.086, 0.26, 22.147], [4.569, 3.07, 17.818], [7.084, 1.699, 23.675], [7.074, 5.269, 20.086], [0.088, 9.393, 23.613], [1.836, 6.623, 21.858], [6.987, 8.163, 19.154], [8.68, 4.198, 19.511], [1.834, 1.374, 21.854], [1.911, 10.322, 18.055], [8.832, 2.846, 23.251], [1.729, 9.045, 19.546], [3.5, 10.496, 20.051], [0.559, 5.482, 15.69], [7.346, 1.265, 18.305], [5.448, 0.528, 18.496], [1.832, 2.846, 23.247], [7.091, 9.393, 23.623], [1.938, 5.369, 18.042], [8.77, 10.241, 17.957], [3.587, 6.954, 23.67], [1.575, 2.387, 18.395], [7.15, 1.814, 16.475], [5.282, 4.049, 19.475], [0.127, 0.91, 17.991], [3.498, 6.678, 18.09], [0.084, 1.699, 23.671], [3.586, 5.51, 22.145], [8.837, 6.624, 21.859], [3.507, 1.388, 18.5], [1.971, 4.012, 19.568], [8.834, 1.377, 21.858], [0.155, 6.36, 17.407], [10.472, 7.919, 19.211], [3.59, 9.396, 23.621], [0.089, 6.951, 23.674], [6.983, 2.898, 19.411], [8.714, 9.008, 19.576], [5.343, 9.344, 21.665], [5.336, 1.373, 21.861], [9.017, 5.241, 17.827], [8.839, 8.097, 23.248], [7.085, 5.509, 22.148], [0.106, 4.852, 20.018], [1.042, 8.017, 13.915], [3.585, 0.26, 22.144], [7.075, 4.142, 23.624], [1.842, 9.345, 21.66], [3.522, 7.985, 19.606], [5.332, 2.848, 23.249], [7.222, 10.492, 20.105], [0.09, 10.493, 19.936], [5.352, 9.289, 19.489], [8.826, 4.096, 21.666], [7.089, 6.95, 23.675], [1.832, 4.095, 21.664], [1.16, 8.989, 15.754], [0.077, 4.142, 23.62], [3.581, 4.145, 23.621], [6.305, 4.568, 15.926], [3.823, 3.75, 14.216], [7.602, 1.224, 10.407], [5.768, 5.882, 16.468], [4.272, 6.213, 16.05], [9.776, 6.517, 14.198], [5.158, 2.537, 15.737], [0.266, 0.212, 16.098], [5.669, 9.786, 15.404], [2.556, 5.679, 14.622], [3.897, 0.687, 16.484], [7.721, 8.885, 15.637], [4.357, 9.724, 16.151], [1.864, 7.761, 17.304], [6.721, 7.006, 16.19], [5.431, 5.74, 18.033], [3.618, 5.356, 19.907], [8.482, 3.596, 16.215], [4.516, 8.817, 17.448], [3.067, 7.802, 12.389]]}, "structure_after_r2SCAN": {"cell_angstrom": [10.5, 10.5, 29.0], "elements": "O Si O O Si O O O Si O O O Si Si O O Si O O Si Si Si O O O O O O O Si Si O O Si O Si Si O Si O O O O O O O Si O O Si O Si O Si O Si O O O Si O O O Si O O Si Si O O O O O O Hf O O Hf O Hf O Hf O O Hf O O O O O O Hf O O Hf Hf O O Hf O Hf O O O O O O Hf Hf Hf O Hf O Hf Hf O Hf O O O O Hf O O O Hf Hf O O Hf O O O Hf O O Hf O O O Hf O O O O Ca P O Ca Ca O O Ca O Ca P O O O O Ca O O", "tags": "1110100111100111100000000110110111001101000010001111101001101001000010112221222212112121221121211111221121111122211211221122122112221211122212211111111111111111111", "positions_angstrom": [[1.053, 9.61, 11.867], [10.427, 0.081, 11.283], [5.979, 6.182, 9.202], [5.727, 4.44, 7.412], [1.487, 8.039, 12.08], [9.86, 3.636, 6.013], [4.069, 10.345, 7.751], [5.71, 7.384, 12.24], [9.276, 2.622, 12.546], [6.78, 3.867, 9.8], [8.212, 7.547, 13.241], [3.89, 1.062, 5.409], [5.192, 7.603, 6.197], [3.943, 3.318, 12.428], [0.935, 4.791, 9.937], [3.17, 5.904, 9.348], [1.553, 6.178, 9.439], [2.062, 2.992, 5.762], [9.553, 6.292, 6.171], [6.739, 4.906, 8.57], [4.602, 10.347, 6.206], [10.162, 10.208, 6.639], [0.714, 2.523, 7.949], [4.682, 3.587, 5.325], [3.867, 2.398, 7.667], [7.708, 2.831, 11.925], [3.02, 8.285, 15.044], [0.279, 1.008, 5.841], [8.933, 2.204, 9.273], [8.519, 8.625, 9.498], [3.622, 2.554, 6.048], [1.18, 7.351, 10.564], [2.688, 3.46, 11.396], [4.528, 8.261, 11.605], [6.201, 0.14, 6.374], [4.479, 6.776, 9.04], [7.308, 7.109, 12.027], [10.442, 3.267, 11.658], [4.22, 1.172, 8.693], [3.199, 0.873, 9.961], [7.399, 4.626, 5.437], [4.439, 8.884, 5.499], [8.222, 4.952, 7.884], [5.248, 6.187, 5.402], [5.486, 1.191, 9.769], [1.017, 6.368, 7.878], [5.783, 4.693, 5.82], [9.318, 7.638, 8.506], [9.268, 9.715, 10.468], [1.233, 4.224, 11.438], [4.848, 9.857, 11.71], [4.397, 0.74, 11.05], [9.456, 0.976, 12.285], [8.778, 4.847, 6.337], [4.439, 1.741, 12.283], [7.301, 9.563, 6.876], [8.658, 9.953, 6.098], [9.277, 3.296, 13.958], [1.271, 5.391, 12.512], [10.303, 7.266, 7.262], [5.282, 4.125, 11.911], [10.142, 0.188, 8.193], [4.367, 7.405, 7.567], [6.809, 4.112, 11.405], [7.586, 9.566, 8.479], [0.325, 8.695, 6.608], [10.347, 1.604, 8.96], [0.586, 2.57, 6.333], [7.549, 5.484, 11.821], [6.732, 8.081, 6.474], [0.644, 1.108, 10.286], [4.445, 8.052, 10.017], [8.718, 8.617, 21.238], [5.218, 5.894, 21.437], [1.719, 7.368, 22.822], [7.667, 7.8, 10.572], [3.46, 0.973, 23.246], [-0.035, -0.468, 21.716], [5.212, 3.365, 21.24], [-0.035, 4.781, 21.723], [9.855, 7.391, 16.002], [5.221, 7.368, 22.827], [3.499, 2.052, 19.591], [9.081, 1.781, 17.887], [6.966, -0.47, 21.724], [4.416, 2.364, 17.368], [6.964, 0.97, 23.252], [6.97, 4.557, 19.666], [-0.032, 8.664, 23.19], [1.716, 5.894, 21.435], [6.872, 7.478, 18.734], [8.568, 3.515, 19.09], [1.715, 0.644, 21.43], [1.715, 9.611, 17.511], [8.712, 2.117, 22.827], [1.653, 8.339, 19.091], [3.305, 9.789, 19.578], [0.671, 5.248, 15.375], [7.168, 0.586, 17.835], [5.298, -0.151, 18.091], [1.713, 2.116, 22.824], [6.972, 8.664, 23.2], [1.853, 4.669, 17.674], [8.604, 9.582, 17.53], [3.468, 6.224, 23.246], [1.429, 1.688, 18.001], [6.963, 1.152, 15.995], [5.166, 3.314, 19.064], [-0.05, 0.286, 17.616], [3.429, 5.967, 17.786], [-0.035, 0.969, 23.248], [3.466, 4.781, 21.721], [8.717, 5.895, 21.436], [3.363, 0.685, 18.04], [1.856, 3.302, 19.159], [8.715, 0.647, 21.434], [0.088, 5.747, 17.147], [10.314, 7.223, 18.885], [3.47, 8.666, 23.198], [-0.03, 6.222, 23.251], [6.859, 2.203, 18.955], [8.587, 8.337, 19.162], [5.224, 8.615, 21.241], [5.216, 0.643, 21.438], [8.959, 4.548, 17.397], [8.719, 7.368, 22.824], [6.966, 4.78, 21.725], [-0.005, 4.164, 19.594], [0.838, 7.73, 13.535], [3.466, -0.47, 21.72], [6.956, 3.412, 23.201], [1.722, 8.615, 21.237], [3.475, 7.277, 19.29], [5.212, 2.118, 22.826], [7.095, 9.816, 19.672], [-0.021, 9.809, 19.495], [5.246, 8.595, 19.095], [8.707, 3.367, 21.243], [6.97, 6.22, 23.252], [1.713, 3.365, 21.241], [0.992, 8.486, 15.61], [-0.042, 3.412, 23.197], [3.461, 3.415, 23.198], [6.15, 3.916, 15.513], [3.606, 3.577, 13.932], [7.626, 1.05, 10.363], [5.725, 5.237, 16.141], [4.279, 5.711, 15.767], [9.845, 5.854, 13.773], [4.932, 1.959, 15.267], [0.055, -0.296, 15.684], [5.511, 8.926, 14.96], [2.596, 5.624, 14.316], [3.786, -0.067, 16.004], [7.676, 8.254, 15.415], [4.235, 8.95, 15.756], [1.79, 7.143, 17.212], [6.768, 6.285, 15.914], [5.372, 4.991, 17.681], [3.52, 4.627, 19.515], [8.267, 2.982, 15.849], [4.411, 8.147, 17.106], [3.108, 7.885, 12.266]]}, "run_times": ["melt and quench of 2 cells with the learned potential PET-MAD, 64 runs (163 atoms): 2,156 to 5,299 s each on 4 vCPUs (AMD EPYC, Intel Xeon).", "r²SCAN relaxation, 128 runs (163 atoms): 114 to 1,486 s each on 16 vCPUs (AMD EPYC, Intel Xeon).", "HSE06 single point, 4 runs (163 atoms): 415 to 686 s each on 16 vCPUs (AMD EPYC, Intel Xeon)."]}